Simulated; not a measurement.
{"step": "Si–Si + H₂ → Si–H + H–Si", "site": "a vacancy of O", "place": "5.4 Å into the amorphous SiO₂ from interface 1, amorphous HfO₂ under amorphous SiO₂", "stack": "amorphous HfO₂ on amorphous SiO₂", "series": ["the reactions of one O vacancy (at O168, a vacancy of O) in a stack of amorphous HfO₂ on amorphous SiO₂, by the reagent", "the step Si–Si + H₂ → Si–H + H–Si, at the O vacancy of amorphous SiO₂ in a stack of amorphous HfO₂ on amorphous SiO₂, by its depth at interface 1, amorphous HfO₂ under amorphous SiO₂", "Si–Si + H₂ → Si–H + H–Si, at the vacancy that O168 leaves in a stack of amorphous HfO₂ on amorphous SiO₂, and in stacks of the same bonding, by the share of Zr among Hf and Zr"], "model": "The clean cell has 225 atoms and is 11.0 × 11.0 Å in the plane. It repeats 12 Å of amorphous HfO₂ and 12 Å of amorphous SiO₂, with no vacuum. The periodic stack has 12 Å of amorphous HfO₂ and 12 Å of amorphous SiO₂, with two abrupt interfaces and no hydrogen. Both glasses were melted and quenched together, with walls to keep their cations from mixing, on the learned potential NEP89, and then annealed on the learned potential PET-MAD, while a restraint kept the layers from polarising along the normal. This one was chosen from 12 that r²SCAN relaxed, by their energies, gaps, built-in fields and odd coordinations. r²SCAN aged it by keeping whichever of 441 local disturbances lowered it, and relaxed its atoms and its period at a fixed area. It is one model of many possible local structures.", "method": "Plane-wave PAW DFT in our DFT code, with waves that fade out about a cutoff of 510 eV and end at 561, the one k-point (¼, ¼, ¼) and 0.01 eV of Gaussian smearing. A model of springs sketched routes for this step, with its possible partners and the sides from which they meet. A learned potential followed those, and proposed 2 routes. The meta-GGA r²SCAN took a single point at each one's top, and relaxed the ends of each, with all atoms free in a fixed lattice. It ran a climbing-image nudged elastic band of five inner images on 1 of them. The screened hybrid HSE06 then relaxed that route's ends and band again. The values in the double range-separated hybrid HISS are single points on HSE06's structures. The values in r²SCAN+rVV10 and the GGA RPBE are single points on r²SCAN's structures. The periodic images of each stage's fitted dipole are removed by this study's own model of layered dielectrics. Every functional's start, top and end were solved with a search for lower electronic states. This is one step at one site of one model, and another mechanism can be lower. The energies have no vibrations, tunnelling or temperature.", "known_errors": "Against 10 measured activation energies of H₂'s reaction with dangling bonds and of the H's loss, with zero-point terms, HSE06 was 0.35 eV off on average (16% of their size). That missed our marks, but beat predicting no change between like cases. The others' mean misses were: HISS 0.36 eV (17%), r²SCAN 0.39 eV (18%). At the Si and Ge of a channel, its barriers counted from H₂ in the gas were on average 0.33 eV too low (21%), and its energies to free an H atom 0.48 eV too high (18%). Some of the measured barriers count from H₂ dissolved in the oxide, which could move that first error by 0.1 eV (6%) either way. Those are all in Si, SiGe, SiC or SiO₂, and no other material's, passivant's or step's energy was checked. In 162 cases drawn at random, a wider search from another seed found a top over 0.1 eV lower in r²SCAN for 11, by up to 1.05 eV (65% of its barrier). In 124 cases, VASP's r²SCAN barrier on the same structures differed by 0.01 eV on average (0.9%). A site alone was relaxed once from the clean stack's structure, with no search for lower forms. ", "notes": ["In r²SCAN another route's end, with the products placed otherwise, lies 0.81 eV under this one's, so the barrier from there is that much higher."], "conventions": "The reaction energy is the end's less the start's. Each is this route's own local minimum, with the reactants or the products side by side, and their lowest form can lie well under it. Atoms keep their numbers in the clean stack, but for added ones and the site's own H, which follow those, and z runs across the layers. Each near atom is given in one periodic image, so a bond may cross the cell's edge. An IAO charge is an atom's charge in our DFT code's intrinsic atomic orbitals.", "bonds_in_HSE06": {"broken": ["Si121–Si139", "H226–H227"], "formed": ["Si121–H226", "Si139–H227"]}, "barrier_eV": {"HSE06": 3.38, "HISS": 3.51, "r²SCAN": 3.29, "r²SCAN+rVV10": 3.27, "RPBE": 3.53}, "reverse_barrier_eV": {"HSE06": 1.8, "HISS": 1.91, "r²SCAN": 1.75, "r²SCAN+rVV10": 1.71, "RPBE": 1.97}, "reaction_energy_eV": {"HSE06": 1.59, "HISS": 1.6, "r²SCAN": 1.54, "r²SCAN+rVV10": 1.55, "RPBE": 1.57}, "eV over the neutral site alone and H₂ in the gas": {"start": {"HSE06": -0.01, "HISS": -0.02, "r²SCAN": -0.04, "r²SCAN+rVV10": -0.12, "RPBE": 0.05}, "top": {"HSE06": 3.37, "HISS": 3.49, "r²SCAN": 3.26, "r²SCAN+rVV10": 3.15, "RPBE": 3.58}, "end": {"HSE06": 1.57, "HISS": 1.58, "r²SCAN": 1.5, "r²SCAN+rVV10": 1.44, "RPBE": 1.61}}, "agreement_of_the_functionals": {"spread_of_the_barrier": "0.26 eV, or 8% of HSE06's barrier", "all_give_the_reaction_energy_one_sign": true}, "paths": {"HSE06": {"distance_along_it_angstrom": [0.0, 1.82, 3.73, 5.62, 7.34, 8.79, 11.62], "uncorrected_energy_eV": [0.0, 0.01, 0.01, 0.32, 3.38, 2.17, 1.59], "lengths_angstrom": {"Si121–Si139": [2.33, 2.33, 2.33, 2.35, 2.69, 3.01, 2.98], "Si121–H226": [4.49, 4.28, 3.69, 2.8, 1.73, 1.49, 1.46], "Si139–H227": [4.97, 4.41, 3.82, 2.65, 1.63, 1.49, 1.46], "H226–H227": [0.74, 0.74, 0.74, 0.74, 1.21, 2.25, 2.06]}}, "r²SCAN": {"distance_along_it_angstrom": [0.0, 1.92, 3.9, 5.94, 7.65, 9.56, 11.65], "uncorrected_energy_eV": [0.0, 0.01, 0.0, 0.31, 3.29, 1.99, 1.54], "lengths_angstrom": {"Si121–Si139": [2.33, 2.33, 2.33, 2.35, 2.69, 2.99, 2.98], "Si121–H226": [4.54, 4.26, 3.73, 2.79, 1.73, 1.47, 1.46], "Si139–H227": [5.07, 4.61, 3.9, 2.69, 1.64, 1.48, 1.46], "H226–H227": [0.74, 0.74, 0.74, 0.74, 1.21, 2.14, 2.06]}}}, "hydrogen's_vibrations_in_r²SCAN": {"moving_atoms_with_all_others_held": ["H226", "H227"], "harmonic_modes_per_cm": {"start": [81, 131, 199, 227, 264, 4399], "top": ["1033i", 887, 1043, 1177, 1609, 2080], "end": [701, 837, 1036, 1429, 2274, 2311], "H₂ in the gas": [4437]}, "zero_point_energy_to_add_eV": {"barrier": {"H": 0.093, "D": 0.066}, "top_over_H₂_in_the_gas": {"H": 0.15, "D": 0.1}, "reverse_barrier": {"H": -0.111, "D": -0.079}, "reaction_energy": {"H": 0.204, "D": 0.144}}}, "rates": {"about": "Estimates as (kT/h) exp(−barrier/kT), with any zero-point term above, and with no entropy or tunnelling. They are for atoms that already lie as at that end, so the supply of a reactant isn't in them. A barrier under 0.15 eV has none, nor has a path with no top between its ends, or an end that is held or that lies over a dip. The isotope ratio is from the harmonic partition functions of the modes above. An error of 0.1 eV is a factor of 18 at 125 °C, and of 6 at 400 °C.", "forward at 125 °C": {"log10_per_second": {"HSE06": -31.0, "HISS": -32.7, "r²SCAN": -29.9, "r²SCAN+rVV10": -29.6, "RPBE": -32.9}, "spread_in_decades": 3.3, "rate_over_that_with_D_for_every_moving_H": 1.4}, "forward at 400 °C": {"log10_per_second": {"HSE06": -12.9, "HISS": -13.8, "r²SCAN": -12.2, "r²SCAN+rVV10": -12.0, "RPBE": -14.0}, "spread_in_decades": 2.0, "rate_over_that_with_D_for_every_moving_H": 1.7}, "reverse at 125 °C": {"log10_per_second": {"HSE06": -8.5, "HISS": -9.9, "r²SCAN": -7.8, "r²SCAN+rVV10": -7.3, "RPBE": -10.6}, "spread_in_decades": 3.3, "rate_over_that_with_D_for_every_moving_H": 2.8}, "reverse at 400 °C": {"log10_per_second": {"HSE06": 0.5, "HISS": -0.3, "r²SCAN": 0.9, "r²SCAN+rVV10": 1.2, "RPBE": -0.8}, "spread_in_decades": 2.0, "rate_over_that_with_D_for_every_moving_H": 2.0}}, "electrons_in_HSE06": {"gap of amorphous HfO₂, eV": 5.55, "start": {"iao_charges": {"H226": 0.0, "H227": 0.0, "Si121": 1.38, "Si139": 1.4}, "localised orbitals over the valence edge of amorphous HfO₂": [{"eV": 0.09, "spin": "both", "filling": 1.0, "largest_shares": {"Si121": 0.23, "Si139": 0.22, "O217": 0.12, "O182": 0.1}}]}, "top": {"iao_charges": {"H226": 0.03, "H227": -0.18, "Si121": 1.47, "Si139": 1.45}, "localised orbitals over the valence edge of amorphous HfO₂": [{"eV": 1.4, "spin": "both", "filling": 1.0, "largest_shares": {"H227": 0.36, "H226": 0.13, "Si121": 0.12, "O156": 0.09}}]}, "end": {"iao_charges": {"H226": -0.19, "H227": -0.2, "Si121": 1.55, "Si139": 1.58}, "localised orbitals over the valence edge of amorphous HfO₂": [{"eV": -0.04, "spin": "both", "filling": 1.0, "largest_shares": {"H226": 0.22, "H227": 0.22, "O182": 0.16, "O156": 0.1}}]}}, "ends_in_HSE06": {"start": [{"atom": "H226", "bonds_angstrom": {"H227": 0.745}}, {"atom": "H227", "bonds_angstrom": {"H226": 0.745}}, {"atom": "Si121", "bonds_angstrom": {"O182": 1.616, "O165": 1.62, "O93": 1.632, "Si139": 2.329}, "bond_angles_degrees": [103.6, 105.4, 105.7, 109.8, 112.3, 119.3]}, {"atom": "Si139", "bonds_angstrom": {"O217": 1.618, "O156": 1.621, "O51": 1.637, "Si121": 2.329}, "bond_angles_degrees": [96.1, 105.4, 106.0, 111.3, 117.1, 120.0]}], "end": [{"atom": "H226", "bonds_angstrom": {"Si121": 1.458}}, {"atom": "H227", "bonds_angstrom": {"Si139": 1.459}}, {"atom": "Si121", "bonds_angstrom": {"H226": 1.458, "O182": 1.604, "O165": 1.617, "O93": 1.623}, "bond_angles_degrees": [95.9, 105.3, 106.6, 109.1, 116.4, 122.2]}, {"atom": "Si139", "bonds_angstrom": {"H227": 1.459, "O217": 1.617, "O156": 1.631, "O51": 1.631}, "bond_angles_degrees": [95.4, 105.9, 105.9, 106.3, 120.9, 123.5]}]}, "near_atoms_in_HSE06_angstrom": {"start": {"H227": [0.67, 3.54, 1.04], "H226": [1.33, 3.45, 1.37], "Si139": [0.67, -0.65, -1.63], "O156": [-0.4, -1.49, -0.73], "O217": [0.25, 0.91, -1.74], "O87": [0.6, -2.36, 1.47], "Si121": [2.77, -0.27, -0.69], "O165": [2.69, 0.64, 0.64], "Si147": [-0.44, -2.75, 0.28], "O51": [0.54, -1.27, -3.14], "Si151": [0.36, 2.39, -2.32], "O45": [-0.61, 3.27, -1.36], "O182": [3.57, 0.61, -1.78], "O111": [2.08, -3.17, -1.31], "O93": [3.68, -1.55, -0.23], "O52": [1.88, 2.92, -2.44], "Si143": [3.79, 0.82, 1.8], "Si129": [-0.61, -1.29, -4.28], "Si123": [3.29, -3.1, -0.22], "O201": [2.85, -3.61, 1.26], "O188": [4.01, 2.4, 2.02], "Si155": [4.53, 0.19, -3.0], "O196": [3.99, -1.31, -3.45], "O57": [5.22, 0.12, 1.52], "O58": [2.24, -0.91, -5.4], "Si134": [3.14, -2.0, -4.64], "O176": [-0.52, 4.45, 3.99], "O192": [4.36, 1.23, -4.21], "O175": [2.08, 4.49, 3.99], "Si128": [0.78, 5.44, 4.1]}, "top, those over 0.1 Å from the start": {"H227": [0.0, 0.0, 0.0], "H226": [1.14, -0.35, -0.21], "Si139": [0.28, -0.62, -1.48], "O156": [-0.58, -1.91, -0.95], "O217": [0.31, 0.92, -2.0], "O87": [0.65, -2.4, 1.33], "O165": [2.85, 0.72, 0.64], "Si147": [-0.43, -2.98, 0.23], "O51": [0.48, -1.26, -3.02], "Si151": [0.4, 2.44, -2.44], "O182": [3.43, 0.54, -1.87], "Si143": [3.93, 0.85, 1.83], "O188": [4.14, 2.42, 2.02], "O57": [5.31, 0.09, 1.53]}, "end, those over 0.1 Å from the start": {"H227": [1.32, -1.03, -0.44], "H226": [2.29, -0.21, -2.05], "Si139": [0.31, -0.71, -1.44], "O156": [-0.88, -1.57, -0.73], "O217": [0.24, 0.9, -1.5], "O87": [0.47, -2.37, 1.41], "Si121": [3.19, -0.16, -0.9], "O165": [2.84, 0.69, 0.43], "Si147": [-0.6, -2.84, 0.26], "O51": [0.37, -1.23, -2.98], "Si151": [0.42, 2.34, -2.22], "O45": [-0.47, 3.35, -1.32], "O182": [4.37, 0.63, -1.65], "O93": [3.75, -1.58, -0.37], "O52": [1.96, 2.84, -2.41], "Si143": [3.83, 0.82, 1.69], "O201": [2.78, -3.51, 1.23], "Si155": [4.92, 0.2, -3.1], "O196": [4.2, -1.26, -3.49], "O57": [5.27, 0.14, 1.43], "O58": [2.28, -0.91, -5.3], "Si134": [3.25, -1.98, -4.59], "O192": [4.51, 1.26, -4.22]}}, "run_times": ["r²SCAN relaxation in our DFT code (225 atoms): 109 s on 16 vCPUs (AMD EPYC).", "r²SCAN single point with a search for lower states in our DFT code, 5 runs (224 to 226 atoms): 203 to 1,532 s each on 16 vCPUs (AMD EPYC, Intel Xeon, Intel Xeon 6975P-C).", "sketches of the reaction's routes from a model of springs: 4 s on 2 vCPUs (AMD EPYC).", "searches for saddles and their ends with a learned potential, and not DFT (226 atoms): 44 s on one shared H100.", "r²SCAN single point in our DFT code, 2 runs (226 atoms): 49 to 113 s each on 16 vCPUs (AMD EPYC).", "r²SCAN relaxation of a reaction's end in our DFT code, 5 runs (224 to 226 atoms): 165 to 377 s each on 16 vCPUs (AMD EPYC 9755, Intel Xeon 6975P-C).", "r²SCAN elastic band in our DFT code (226 atoms): 2,836 s on 16 vCPUs (AMD EPYC 9755).", "HSE06 relaxation in our DFT code (225 atoms): 633 s on 16 vCPUs (AMD EPYC).", "HSE06 single point with a search for lower states in our DFT code (225 atoms): 48 s on one H200.", "HSE06 relaxation of a reaction's end in our DFT code, 3 runs (224 to 226 atoms): 527 to 1,177 s each on 16 vCPUs (AMD EPYC, Intel Xeon).", "HSE06 elastic band in our DFT code (226 atoms): 3,461 s on 32 vCPUs (Intel Xeon).", "HSE06 single point with a search for lower states in our DFT code, 4 runs (224 to 226 atoms): 1,011 to 2,693 s each on 32 vCPUs (AMD EPYC, AMD EPYC 9755).", "HISS single point with a search for lower states in our DFT code, 4 runs (224 to 226 atoms): 1,425 to 2,645 s each on 32 vCPUs (AMD EPYC, AMD EPYC 9755).", "HISS single point with a search for lower states in our DFT code (225 atoms): 75 s on one H200.", "RPBE single point with a search for lower states in our DFT code, 5 runs (224 to 226 atoms): 91 to 293 s each on 16 vCPUs (AMD EPYC, AMD EPYC 9R45, Intel Xeon).", "r²SCAN+rVV10 single point with a search for lower states in our DFT code, 5 runs (224 to 226 atoms): 117 to 399 s each on 16 vCPUs (AMD EPYC, AMD EPYC 9755, Intel Xeon).", "r²SCAN displacements of hydrogen in our DFT code, 3 runs (226 atoms): 422 to 1,328 s each on 16 vCPUs (AMD EPYC, Intel Xeon)."]}